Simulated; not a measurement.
{"formula": "CrV2O6", "space_group": "C2/m", "property": "Bader charges", "method": {"name": "r²SCAN+U (U = 1 eV on Cr and 1 eV on V), with Bader's analysis of the density", "program": "our DFT code", "known_error": "In our tests on over 100 crystals, our DFT code's and VASP's mean charges of an element differed by 0.01 e in the median, and by about 0.3 e at most, in perchlorates, where our DFT code's match a calculation with all the electrons."}, "notes": ["A Bader charge is not an oxidation state: in a salt it's usually smaller, and in an alloy it also counts how the atoms share the space.", "Our own script averages the atoms' charges, and gives any maximum of the density on a bond between two like atoms of a non-metal or metalloid to those atoms.", "Electrons between the atoms, as in an electride, count as an atom's unless the density has a maximum there.", "The remaining notes are on the crystal's structure and ground state.", "r²SCAN+U can choose the wrong magnetic order, or give one to a crystal that really has none."], "caution": "The crystal's structure or ground state is in some doubt; see the notes after the results.", "values": {"mean_charges_e": {"Cr": 1.91, "V": 2.29, "O": -1.08}, "mean_basin_volumes_Å3": {"Cr": 8.6, "V": 6.6, "O": 12.2}}, "structure": {"cell": {"a": 9.352, "b": 3.469, "c": 6.488, "beta": 115.53}, "sites": [["Cr", "2a", 0, 0, 0], ["V", "4i", 0.1806, 0, 0.6386], ["O", "4i", 0.0258, 0, 0.7152], ["O", "4i", 0.2993, 0, 0.4241], ["O", "4i", 0.3565, 0, 0.8949]], "relaxed_in": "r²SCAN+U (U = 1 eV on Cr and 1 eV on V)", "starting_structure": "a calculated one from the Alexandria database"}, "ground_state": {"method": "r²SCAN+U", "program": "our DFT code", "energy_above_hull_meV_per_atom": 96, "magnetic_order": "ferromagnetic", "kind_of_order_is_decided_in_this_method": false}, "notes_on_the_results": {"notes": ["The remaining notes are on the crystal's structure and ground state.", "Another structure of this formula, one built by analogy with a form of CrTa₂O₆, in space group Pc, lies 65 meV per atom below the crystal.", "The magnetic order is undecided, since the lowest states are too close to rank with confidence.", "The crystal comes out as a metal with its U, which suits insulators: a U favours moments, and an order of charges or orbitals that would open a gap can be missed."]}, "run_times": {"this_property": ["Our DFT code, r²SCAN+U single point with Bader charges (9 atoms, 960 k-points, spin-polarised): 71 s on 16 vCPUs (Intel Xeon)."]}}